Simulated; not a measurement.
{"formula": "Zn3In2Se6", "space_group": "R3", "property": "point defect", "of": {"defect": "Zn on In's site", "site": ["In", "3a", 0, 0, 0.4964]}, "method": {"name": "HSE06 supercell at one k-point, with the atoms held where r²SCAN+rVV10 left them after a search in PBEsol, and corrected for its size", "program": "VASP 6.6.1, with our DFT code for the band gap and the permittivities, and pydefect 0.10.1 for the correction"}, "notes": ["Only the nearest neighbours are listed, so longer bonds may be left out.", "The remaining notes are on the crystal's structure and ground state.", "The gap in r²SCAN+rVV10 is typically 20 to 30% too narrow, by our tests."], "caution": "Some of these results are doubtful; see the notes after them.", "structure": {"cell": {"a": 6.956, "c": 19.848}, "sites": [["Zn", "9b", 0.0016, 0.3139, 0], ["In", "3a", 0, 0, 0.1632], ["In", "3a", 0, 0, 0.4964], ["Se", "3a", 0, 0, 0.2957], ["Se", "3a", 0, 0, 0.6279], ["Se", "3a", 0, 0, 0.9503], ["Se", "9b", 0.0363, 0.3699, 0.456]], "relaxed_in": "r²SCAN+rVV10", "starting_structure": "a calculated one, made by putting other elements into a structure from the Materials Project or the Crystallography Open Database and relaxing it with the learned potential PET-OMat"}, "values": {"host_band_gap_eV": 1.88, "stable_charges": [0, -1], "transition_levels": [{"charges": "0/-1", "above_valence_band_eV": null, "below_conduction_band_eV": null}]}, "ground_state": {"method": "r²SCAN+rVV10", "program": "our DFT code", "energy_above_hull_meV_per_atom": 19, "magnetic_order": "none"}, "notes_on_the_results": {"notes": ["Charges from +1 to −1 were calculated, in a supercell of 55 atoms whose images lie 10.4 Å apart. There, at one mean-value k-point, away from Γ, VASP relaxed nine defect structures with PBEsol, and then, with r²SCAN+rVV10, the best at each charge that the defect held. A relaxation stops, often at its first step in the second functional, once it is predicted to gain under 4 meV more in the first or 8 meV in the second, and that gain is counted. One that runs out of steps may have up to 50 meV left. The size correction (after Kumagai and Oba) uses a static permittivity of 9.7 to 11.1 by axis. Of two sites it is on the one that is lowest at a charge of −1, by 0.01 eV in PBEsol. Its other charges were started only there, and on another site its levels may differ.", "VASP then ran HSE06 on two of the defect's structures and on the perfect cell, with the atoms held. Those are the states that were stable in r²SCAN or might become so, and the hybrid hasn't tested any other charge. The valence-band top is the perfect cell's highest level, moved by r²SCAN's step from its k-point to the true top, and the gap of 1.9 eV is HSE06's by our DFT code.", "A carrier is widely spread in the hybrid. In so small a cell its exchange with itself and the size correction then make its level too deep, so that isn't settled. In our tests such acceptors came out 0.15 to 0.35 eV deeper than measured.", "As the Fermi level rises through the gap, the defect's charge goes from 0 to −1. (0/−1) isn't settled, and came out 0.09 eV above the valence-band top and 1.79 eV below the conduction-band bottom. No positive state was found to be stable in the gap.", "Counting from the valence-band top, the study from r²SCAN+rVV10's energies, in the same gap, has (0/−1) shallow, about 0.063 eV from the valence-band top by a hydrogen-like model.", "At a charge of −1, it has 4 Se at 2.44 to 2.50 Å, where In had 4 Se at 2.58 to 2.61 Å. At a charge of 0, with one unpaired electron, it has 4 Se at 2.42 to 2.47 Å, where In had 4 Se at 2.58 to 2.61 Å.", "At a charge of 0 a carrier has a wide orbital, which in so small a cell gains up to 0.09 eV too much by exchange with itself, so it may be bound that much less."], "on_the_method": {"known_error": "This sort of defect wasn't checked systematically, but donors' levels deeper than 0.1 eV were 0.3 eV from measured ones on average, and anion vacancies' 0.5 eV."}}, "run_times": {"this_property": ["Our DFT code, r²SCAN single point, 2 runs (11 atoms): 11 s (50 k-points) and 24 s (162 k-points) on 4 vCPUs (AMD EPYC).", "Our DFT code, r²SCAN single point with band energies, 4 runs (11 atoms): from 11 s (50 k-points, bands at 3 k-points) to 28 s (81 k-points, bands at 4 k-points) on 4 vCPUs, summing to 77 s.", "Our DFT code, HSE06 single point (11 atoms, 4×4×4 k-mesh): 53 s on 16 vCPUs (AMD EPYC).", "Our DFT code, r²SCAN DFPT Γ-point phonons, permittivity and Born charges with their ground state (11 atoms, 98 k-points, further k-points of its own for the field's response): 72 s on 16 vCPUs (AMD EPYC).", "pydefect, finite-size charge corrections, 9 runs: 2 to 3 s each on 4 vCPUs, summing to 21 s.", "Its runs, timed or not, include those on the perfect crystal, and the semilocal search for the defect's structures."]}}